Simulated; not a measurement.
{"formula": "La2Br5", "space_group": "P2_1/m", "property": "Bader charges", "method": {"name": "r²SCAN+rVV10, with Bader's analysis of the density", "program": "our DFT code", "known_error": "In our tests on over 100 crystals, our DFT code's and VASP's mean charges of an element differed by 0.01 e in the median, and by about 0.3 e at most, in perchlorates, where our DFT code's match a calculation with all the electrons."}, "notes": ["A Bader charge is not an oxidation state: in a salt it's usually smaller, and in an alloy it also counts how the atoms share the space.", "Our own script averages the atoms' charges, and gives any maximum of the density on a bond between two like atoms of a non-metal or metalloid to those atoms.", "The remaining notes are on the crystal's structure and ground state.", "r²SCAN+rVV10 can choose the wrong magnetic order, or give one to a crystal that really has none."], "caution": "The crystal's structure or ground state is in some doubt; see the notes after the results.", "values": {"mean_charges_e": {"La": 1.76, "Br": -0.7}, "mean_basin_volumes_Å3": {"La": 23.4, "Br": 34.9}}, "structure": {"cell": {"a": 7.822, "b": 4.267, "c": 13.434, "beta": 91.58}, "sites": [["La", "2e", 0.0703, 0.25, 0.3373], ["La", "2e", 0.5731, 0.25, 0.8404], ["Br", "2e", 0.1518, 0.25, 0.5685], ["Br", "2e", 0.3073, 0.25, 0.0104], ["Br", "2e", 0.6526, 0.25, 0.6194], ["Br", "2e", 0.6747, 0.25, 0.2308], ["Br", "2e", 0.9573, 0.25, 0.825]], "relaxed_in": "r²SCAN+rVV10", "starting_structure": "a measured one from the Crystallography Open Database"}, "ground_state": {"method": "r²SCAN+rVV10", "program": "our DFT code", "energy_above_hull_meV_per_atom": 0, "magnetic_order": "antiferromagnetic", "kind_of_order_is_decided_in_this_method": false}, "notes_on_the_results": {"notes": ["The remaining notes are on the crystal's structure and ground state.", "The magnetic order is undecided, since the lowest states are too close to rank with confidence.", "The gap depends on the order: in r²SCAN+rVV10 and on the same k-points, another state, with a net moment of 1.0 μB per formula unit, has a gap that is 0.21 eV narrower.", "Where a spin is spread over several atoms, as here, the gap in r²SCAN+rVV10 was typically about half of HSE06's in our tests."]}, "run_times": {"this_property": ["Our DFT code, r²SCAN+rVV10 single point with Bader charges (28 atoms, 48 k-points, spin-polarised): 2.1 min on 16 vCPUs (AMD EPYC)."]}}